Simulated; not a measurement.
{"step": "CH2CCH* + O* → CH2CC* + OH*", "face": "Cu(111)", "about": "Part of a network of reactions for the thermal atomic layer deposition of Cu on itself. The slab was cut from the crystal at rev-vdW-DF2's lattice (a = 3.608 Å), and is 6.2 Å thick, with its lowest 50% of atoms held. In rev-vdW-DF2's tests of this slab with Cl, CO and an adatom, a finer k-mesh than the energies' moved an energy of adsorption by up to 0.02 eV (1.4%), a wider cell (where the site was the same) by 0.03 eV (2.2%), and more held layers by 0.04 eV (3.0%), where the percentages are of those energies' mean size.", "method": "Plane-wave PAW DFT in our DFT code. rev-vdW-DF2 made the structures and vibrations, from starts that learned potentials proposed, and r²SCAN+rVV10, optB88-vdW and RPBE are single points on those structures. optB88-vdW is close kin to rev-vdW-DF2, so their agreement shows little, and RPBE has no dispersion, so it binds large fragments too weakly. A star marks what is adsorbed. Each fragment is alone in its cell on a clean face, where a film that grows is crowded and rough. Energies are electronic, with no zero-point energy unless they say so. The slab is Cu64, with its lowest 32 atoms held, in a cell of 0.90 nm² by 22.5 Å, with a dipole correction. Its k-mesh is 2×2 shifted for structures and 4×4 shifted for energies, which are extrapolated from a Gaussian smearing of 0.2 eV. Each energy had a search for lower electronic states. rev-vdW-DF2's also tested for a magnet, and the other methods have spin only where it found one. Wavenumbers are with the slab held still, so by the reduced mass the stretch of a bond to one of its atoms is too low, by up to about half where that atom is much the lighter. Reactants and products are each at their lowest found, and apart, from runs that aren't among those timed here. Atoms count as bonded within 1.22 times the sum of their covalent radii plus 0.1 Å, and hollows of different stacking aren't told apart.", "search": "The learned potential PET-MAD began 18 scans and 40 guesses with the bonds half made, and refined the lowest, which it also tried at 24 other places. Another learned potential climbed from 32 copies of the lowest tops. DFT tried 2 of the lowest paths, and a lower one may exist. Moves between sites and conformers are taken to be faster than the step. One calculator jumped between all these structures, which is the likely cause of any warning on its trajectory's energy.", "known_errors": ["Against 15 barriers of small molecules on Ru, Rh, Ir and NiAl, derived from measurements (three are those of functionals that match molecular beams, one of them RPBE), the mean absolute error was 0.41 eV (46% of the mean size) in rev-vdW-DF2, 0.50 (55%) in r²SCAN+rVV10, 0.35 (39%) in optB88-vdW and 0.16 (18%) in RPBE. On average rev-vdW-DF2 put the 7 from the gas 0.56 eV (77%) too low, the 5 splittings on the surface 0.29 eV (31%) too low and the 3 recombinations 0.28 eV (22%) too high. In rev-vdW-DF2, 29 differences between them of over 0.2 eV (0.87 on average) were 58% off, and 86% had the right sign. So rev-vdW-DF2 missed our pass mark (0.2 eV and 25%, with differences under 50% off and 85% right in sign). RPBE met it. Trends between faces are barely tested. No measured case had a halogen, a precursor or a large ligand, or was on Mo or a silicide.", "A random 162 steps were searched again on PET-MAD alone, about three times as hard and from another seed. In rev-vdW-DF2 its top was over 0.1 eV lower (about 14% of a typical barrier) in 24, and that much higher in 11. Only 10 of the lower ones were converged saddles that lead to the products, and those were at most 0.5 eV lower.", "As a test of the program alone, VASP made r²SCAN+rVV10 single points on the same structures for 1099 steps of smaller fragments without spin. Its barriers differed from our DFT code's by a mean 0.004 eV (0.6% of their mean size), and by at most 0.03."], "outcome": "The top is a saddle that was converged on DFT's forces, with a negative curvature along its mode. DFT relaxations from its two sides gave the structures before and after it. Those could stop at 0.05 eV/Å, so either may be a shelf and no true minimum.", "top_above_the_reactants_eV": {"rev-vdW-DF2": 0.78, "r²SCAN+rVV10": 0.86, "optB88-vdW": 0.79, "RPBE": 0.77, "range": "0.09 eV, 11% of their mean size (0.08 eV without RPBE)"}, "reaction_energy_eV": {"rev-vdW-DF2": -0.17, "r²SCAN+rVV10": -0.25, "optB88-vdW": -0.19, "RPBE": -0.16, "range": "0.09 eV, 47% of their mean size (0.08 eV without RPBE)", "signs": "agree"}, "rates": {"about": "By transition-state theory, at kT/h over the highest in free energy of the top and the two sides, with no tunnelling, diffusion or count of equivalent paths. Where two fragments meet, a constant is per site, and is to be multiplied by both coverages. The adsorbate's atoms vibrate harmonically on a rigid slab, with imaginary modes and those under 50 cm⁻¹ raised to that, which understates the entropy of what is loosely bound.", "°C": [200, 300, 400], "forward": {"rev-vdW-DF2_zero_point_change_to_the_top_eV": -0.12, "rev-vdW-DF2_prefactor_over_the_top_at_300_°C_per_s": "6.5e+12", "log10_rate_constant_per_s": {"rev-vdW-DF2": [5.7, 7.0, 7.9], "r²SCAN+rVV10": [4.9, 6.3, 7.3], "optB88-vdW": [5.6, 6.9, 7.8], "RPBE": [5.8, 7.1, 8.0], "range": [0.9, 0.8, 0.7], "range_without_RPBE": [0.8, 0.7, 0.6]}}, "backward": {"rev-vdW-DF2_zero_point_change_to_the_top_eV": -0.13, "rev-vdW-DF2_prefactor_over_the_top_at_300_°C_per_s": "7.8e+12", "log10_rate_constant_per_s": {"rev-vdW-DF2": [4.1, 5.6, 6.7], "r²SCAN+rVV10": [2.4, 4.3, 5.6], "optB88-vdW": [3.9, 5.5, 6.6], "RPBE": [4.3, 5.8, 6.9], "range": [1.9, 1.5, 1.3], "range_without_RPBE": [1.7, 1.3, 1.1]}}}, "in_rev-vdW-DF2": {"apart": {"CH2CCH*": "C to 3 Cu (×2); C to 1 Cu", "O*": "O to 3 Cu", "CH2CC*": "C to 3 Cu; C to 2 Cu; C to 1 Cu", "OH*": "O to 3 Cu"}, "along_the_path": {"before": {"eV_against_the_top_on_the_structures_mesh": -0.72, "parting_C1–H2_Å": 1.09, "forming_H2–O7_Å": 2.74, "bonded": "C to 2 Cu; C to 1 Cu (×2); O to 3 Cu"}, "top": {"eV_against_the_top_on_the_structures_mesh": 0.0, "parting_C1–H2_Å": 1.31, "forming_H2–O7_Å": 1.34, "bonded": "C to 3 Cu; C to 2 Cu; C to 1 Cu; O to 3 Cu"}, "after": {"eV_against_the_top_on_the_structures_mesh": -0.84, "parting_C1–H2_Å": 2.75, "forming_H2–O7_Å": 0.98, "bonded": "C to 3 Cu; C to 2 Cu; C to 1 Cu; O to 2 Cu"}}, "at_the_top": {"bonds_to_the_slab_Å": {"C1–Cu(s)": [2.12, 2.14, 2.17], "C3–Cu(s)": [2.29, 2.33], "C4–Cu(s)": [2.11], "O7–Cu(s)": [1.92, 1.94, 2.18]}, "own_bonds_Å": {"C1–H2": 1.31, "C1–C3": 1.29, "C3–C4": 1.39, "C4–H5": 1.09, "C4–H6": 1.09}, "bader_charge_e": -1.29, "bader_charges_e": {"C1": -0.35, "H2": 0.43, "C3": -0.4, "C4": -0.08, "H5": 0.07, "H6": 0.07, "O7": -1.02}, "work_function_eV": {"clean": 5.02, "with_it": 4.82}, "d_band_centre_of_the_bonded_atoms_when_clean_eV": -2.44, "largest_move_of_a_slab_atom_Å": 0.17, "wavenumbers_cm-1": "1407i 96 128 208 249 274 292 317 387 456 512 566 801 1001 1006 1111 1333 1384 1794 3001 3074", "structure_Å": "C1 0.00 0.00 1.51; H2 -0.67 1.10 1.78; C3 1.07 -0.64 1.84; C4 2.22 -1.34 2.20; H5 3.07 -0.76 2.55; H6 2.07 -2.29 2.72; O7 -1.21 2.24 1.35; Cu(s) -0.08 -1.62 0.07; Cu(s) -1.33 0.57 -0.04; Cu(s) 1.34 0.69 -0.01; Cu(s) 2.57 -1.61 0.14; Cu(s) -2.61 2.85 0.16; Cu(s) 0.05 2.93 0.06"}}, "run_times": ["a search for a fragment's poses with the learned potential PET-MAD (70 atoms): 470 s on 16 vCPUs (Intel Xeon).", "a search for a step's saddles with the learned potential PET-MAD (71 atoms): 638 s on 16 vCPUs (AMD EPYC).", "rev-vdW-DF2 search for a saddle and its ends in our DFT code, with the learned potential PET-MAD choosing the steps (71 atoms): 602 s on 16 vCPUs (AMD EPYC).", "rev-vdW-DF2 relaxation of a slab in our DFT code (64 atoms): 33 s on 16 vCPUs (AMD EPYC).", "rev-vdW-DF2 single point on a slab in our DFT code, with a search for lower electronic states, 3 runs (64 to 71 atoms): 61 to 1,117 s each on 16 vCPUs (AMD EPYC, Intel Xeon).", "r²SCAN+rVV10 single point on a slab in our DFT code, with a search for lower electronic states, 2 runs (64 to 71 atoms): 156 to 356 s each on 16 vCPUs (AMD EPYC).", "optB88-vdW single point on a slab in our DFT code, with a search for lower electronic states, 2 runs (64 to 71 atoms): 51 to 231 s each on 16 vCPUs (AMD EPYC, Intel Xeon).", "RPBE single point on a slab in our DFT code, with a search for lower electronic states, 2 runs (64 to 71 atoms): 42 to 78 s each on 16 vCPUs (AMD EPYC, Intel Xeon).", "searches for saddles and their ends with a learned potential, and not DFT (71 atoms): 21 s on one shared H100.", "rev-vdW-DF2 force constants of an adsorbate by finite differences in our DFT code, 2 runs (71 atoms): 258 to 313 s each on 16 vCPUs (Intel Xeon)."]}